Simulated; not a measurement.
{"formula": "In2SbAs", "space_group": "R3m", "property": "electric field gradients and quadrupole couplings", "method": {"name": "r²SCAN+rVV10", "program": "dft", "known_error": "In our tests on 74 crystals, 83 quadrupole couplings of various elements lay typically 10% from the measured ones, and within 25% four times in five, though small ones can be far off."}, "notes": ["The gradients are for atoms at rest. Vzz is the tensor's principal value of largest size. A coupling is the size of eQVzz/h, for the isotope's tabulated quadrupole moment Q (Stone, IAEA, INDC(NDS)-0833, 2021). A site's number counts its element's sites in the structure's order.", "Spin–orbit coupling is left out, which can move the gradients at and beside In and Sb. In our tests it moved some heavy elements' by next to nothing, and Bi's in Bi₂Se₃ by over half."], "caution": "Some of these results are doubtful; see the notes after them.", "structure": {"cell": {"a": 4.457, "c": 21.871}, "sites": [["In", "3a", 0, 0, 0], ["In", "3a", 0, 0, 0.4904], ["Sb", "3a", 0, 0, 0.6194], ["As", "3a", 0, 0, 0.1205]], "relaxed_in": "r²SCAN+rVV10", "starting_structure": "a calculated one from the Materials Project"}, "values": {"sites": {"In1": {"Vzz_1e21_V_per_m2": 0.12, "asymmetry": 0.0, "isotope": "115In", "quadrupole_coupling_size_MHz": 2.2, "highest_NQR_line_MHz": 0.366}, "In2": {"Vzz_1e21_V_per_m2": -0.44, "asymmetry": 0.0, "isotope": "115In", "quadrupole_coupling_size_MHz": 8.18, "highest_NQR_line_MHz": 1.36}, "Sb": {"Vzz_1e21_V_per_m2": 4.85, "asymmetry": 0.0, "isotope": "121Sb", "quadrupole_coupling_size_MHz": 63.7, "highest_NQR_line_MHz": 19.1}, "As": {"Vzz_1e21_V_per_m2": -2.95, "asymmetry": 0.0, "Vzz_axis": "along c (towards a neighbouring In)", "isotope": "75As", "quadrupole_coupling_size_MHz": 22.2, "highest_NQR_line_MHz": 11.1}}}, "ground_state": {"method": "r²SCAN+rVV10", "program": "dft", "energy_above_hull_meV_per_atom": 27, "magnetic_order": "none"}, "notes_on_the_results": {"notes": ["By Löwdin's projections, As's p orbital along the axis of Vzz holds 1.25 electrons, and the two across it 1.23 each on average. These counts move charge from anions to cations, so they compare only between sites with like neighbours, and to about 0.03 electron. In our tests an imbalance of under 0.2 electron followed the gradient poorly.", "At In1, In2 and Sb, a coarser mesh of k-points may change the gradient by up to a quarter, or by 0.04 × 10²¹ V/m² where it is small.", "The remaining notes are on the crystal's structure and ground state.", "Another structure of this formula, one from Alexandria in space group I-42d, lies 18 meV per atom below the crystal.", "The ground state's bands, in r²SCAN+rVV10, touch or overlap only slightly, and that functional can close a real gap."]}, "run_times": {"this_property": ["r²SCAN+rVV10 single point with electric field gradients, 2 runs (4 atoms): 10 s (2,916 k-points) and 17 s (8,788 k-points) on 16 vCPUs (AMD EPYC).", "r²SCAN+rVV10 single point (4 atoms, 1,728 k-points): 23 s on 4 vCPUs (AMD EPYC).", "Together these used 8.7 vCPU-minutes."]}}